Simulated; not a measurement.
{"material": "amorphous Ga₅₀In₂₇Sn₂₃ oxide", "nominal_atomic_percent": {"Ga": 19.12, "In": 10.33, "O": 61.76, "Sn": 8.8}, "how_its_cells_were_made": "The learned potential PET-MAD-S 1.6 cooled 6 melts of about 102 atoms (starting temperature 3400 to 4200 K) at 76 to 93 K/ps, with its pressure corrected to DFT's, to 45% of their starting temperature, and then to 300 K in a few ps. VASP, in r²SCAN+rVV10 without spin, then relaxed each glass's atoms and volume at 0 K. Springs kept the hot anions from pairing. So fast a quench leaves more disorder than a real glass has, and the composition may really crystallise or unmix.", "cell": "Number 6 of 6. One cell's values scatter about the glass's.", "atoms_in_the_cell": {"Ga": 20, "In": 10, "O": 63, "Sn": 9}, "structure": {"method": "A learned potential's quench, last relaxed in r²SCAN+rVV10 by our DFT code.", "cubic_cell_side_angstrom": 10.788, "positions_angstrom": {"Ga": [[7.81, 10.21, 0.38], [10.21, 3.36, 8.54], [4.38, 6.57, 2.76], [4.59, 7.63, 8.49], [4.92, 5.17, 5.86], [3.52, 9.69, 3.87], [6.94, 5.15, 3.3], [4.04, 9.4, 0.76], [3.9, 2.65, 7.29], [7.82, 1.96, 9.6], [0.04, 0.5, 8.51], [1.88, 3.88, 5.11], [0.23, 1.81, 2.73], [4.08, 1.57, 2.33], [9.94, 8.41, 9.5], [5.5, 8.54, 5.95], [1.7, 0.87, 5.44], [9.04, 4.26, 0.94], [8.59, 7.77, 4.67], [0.52, 9.72, 0.74]], "In": [[8.39, 10.45, 6.91], [6.7, 9.09, 2.82], [10.71, 9.74, 3.93], [9.29, 4.67, 5.12], [7.23, 3.07, 6.73], [7.41, 6.66, 7.57], [5.47, 10.44, 8.47], [10.74, 6.54, 7.42], [2.16, 7.25, 0.07], [1.97, 9.05, 7.43]], "O": [[3.04, 5.27, 5.35], [7.11, 1.09, 6.05], [3.89, 3.25, 1.47], [1.15, 2.45, 1.06], [9.44, 2.55, 2.07], [6.36, 2.77, 8.76], [1.32, 0.18, 7.15], [0.07, 7.77, 0.56], [6.76, 8.05, 4.64], [5.2, 6.88, 6.75], [8.41, 6.14, 0.66], [3.39, 1.03, 4.01], [9.53, 9.79, 10.74], [8.62, 6.0, 3.62], [4.25, 7.37, 0.95], [0.83, 2.22, 8.98], [0.32, 0.0, 2.19], [4.44, 0.91, 7.18], [5.72, 1.72, 3.26], [6.7, 2.01, 0.5], [1.92, 9.85, 4.79], [6.26, 6.74, 2.35], [9.04, 6.67, 6.11], [6.27, 7.26, 9.2], [7.3, 4.08, 1.81], [1.54, 3.16, 3.43], [5.06, 10.0, 4.93], [6.74, 8.78, 0.72], [2.29, 2.5, 6.23], [0.5, 5.12, 5.12], [7.71, 0.14, 2.13], [10.63, 5.03, 1.7], [0.92, 7.97, 8.93], [5.35, 5.15, 10.51], [0.76, 4.78, 8.22], [6.79, 5.04, 6.42], [4.71, 9.85, 2.41], [0.36, 7.61, 3.5], [4.05, 4.45, 7.62], [9.18, 1.49, 8.24], [7.23, 0.14, 9.54], [3.13, 6.72, 9.01], [2.05, 5.12, 10.77], [9.14, 6.93, 8.77], [4.35, 9.29, 9.76], [9.24, 9.42, 5.31], [7.76, 3.42, 4.33], [6.75, 9.17, 7.26], [9.9, 9.69, 8.09], [0.11, 1.16, 4.52], [2.24, 9.04, 1.13], [5.1, 3.05, 5.83], [4.04, 9.01, 7.28], [9.04, 3.4, 10.06], [3.61, 7.79, 4.04], [1.34, 7.5, 6.24], [2.56, 5.87, 2.64], [3.49, 2.81, 9.47], [3.64, 0.7, 0.7], [5.23, 5.26, 3.99], [9.2, 3.88, 7.07], [1.16, 10.67, 9.98], [8.85, 8.5, 2.86]], "Sn": [[1.86, 4.23, 1.76], [2.63, 4.81, 8.91], [9.79, 6.89, 2.03], [2.14, 1.55, 10.41], [5.29, 3.25, 10.61], [7.53, 2.16, 2.53], [1.87, 6.72, 4.48], [5.25, 1.17, 5.18], [6.39, 6.77, 0.35]]}}, "density": {"method": "The volume that VASP's r²SCAN+rVV10 gave after the learned potential's quench.", "known_error": "It was 4% from the measured density (root mean square) in 45 oxide glasses and dense films.", "g_per_cm3": 6.11}, "thermal_conductivity": {"method": "Calculated by the harmonic theory of Allen and Feldman, in r²SCAN+rVV10 without spin, by our plane-wave PAW DFT code. That relaxed the cell's atoms again at its volume, to 0.003 eV/Å, and found its force constants by perturbation theory, at 500 eV and Γ. They were interpolated to 4×4×4 wavevectors, with the long-ranged forces of the Born charges. A mode's diffusivity sums its couplings to the others by the heat flux, and we gave that sum's delta function a Gaussian's standard deviation of 1.1 meV, which is four spacings of the lower half of the modes. The modes have Bose–Einstein statistics, and the structure is frozen at every temperature. Anharmonicity, the long free paths of sound waves, any electrons' heat and a film's interfaces are left out.", "known_error": "It usually reads low, and it failed its check on films. For about 55 bulk oxide glasses at room temperature, it gave a median 0.8 of the measured value, and 0.65 to 1.1 for eight in ten. About a quarter of those were measured as diffusivities, which we multiplied by our own heat capacities. For 19 oxide and nitride films the median was 0.8 too, but that range was 0.5 to 1.6, and it predicted the changes between one laboratory's films no better than assuming none. In–Zn and In–Ga–Zn oxides read 0.45 to 0.75, and no oxide of Hf or Zr could be checked. Other temperatures are nearly unchecked, and the cold values can be much lower still, as Si₃N₄'s was at 100 K.", "at_300_k_w_per_m_k": 0.865, "along_x_y_and_z_at_300_k_w_per_m_k": [0.832, 0.913, 0.85], "by_temperature_w_per_m_k": {"100 K": 0.463, "150 K": 0.623, "200 K": 0.733, "250 K": 0.811, "300 K": 0.865, "400 K": 0.932, "500 K": 0.969, "600 K": 0.991}}, "dielectric_response": {"method": "Perturbation theory in r²SCAN+rVV10 by our DFT code, on a shifted 2×2×2 mesh, with the ions' part from the harmonic modes at Γ. One soft mode can dominate that part in a cell.", "known_error": "These weren't themselves checked against measurements. In 356 oxide cells both constants were a median 2% above those of a method in VASP, whose static constant erred by about 25% against measured oxides. That one was 1.6 to 1.8 times too high for five of nine films with much La or Zr, and only 0.4 to 0.6 of the four highest measured constants, those of Nb₂O₅, SrTa₂O₆, LaLuO₃ and a bismuth borate.", "electronic_dielectric_constant": 4.07, "static_dielectric_constant": 13.9, "mean_born_charges_e": {"Ga": 3.04, "In": 3.29, "O": -2.07, "Sn": 4.07}}, "run_times": ["r²SCAN+rVV10 relaxation, perturbation theory with a field and Allen–Feldman sums in our DFT code (102 atoms): 723 s on 16 vCPUs (AMD EPYC)."]}